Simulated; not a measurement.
{"formula": "Sr12Mn6O23", "space_group": "P-1", "property": "band gap and magnetic moments under pressure", "method": {"name": "r²SCAN+U (U = 1.7 eV on Mn), from cells of slightly less and more volume with the shape and atoms relaxed, at 0 K", "program": "dft", "known_error": "In our tests of r²SCAN on nine mostly stiff crystals without moments, the gap's dE/d ln V was on average 1.0 eV from the measured one and its dE/dP 7 meV per GPa, though a soft crystal's error per GPa can be many times that, and those tests say nothing of a magnet's slopes."}, "notes": ["The remaining notes are on the crystal's structure and ground state.", "In our tests on oxides, the gap in r²SCAN with a U missed measured ones by 0.5 eV on average, and was about as often too wide as too narrow.", "r²SCAN+U can choose the wrong magnetic order, or give one to a crystal that really has none."], "caution": "The crystal's structure or ground state is in some doubt; see the notes after the results.", "structure": {"cell": {"a": 8.5, "b": 8.676, "c": 8.683, "alpha": 76.73, "beta": 84.37, "gamma": 60.71}, "sites": [["Sr", "2i", 0.0987, 0.5831, 0.1308], ["Sr", "2i", 0.0938, 0.0806, 0.6323], ["Sr", "2i", 0.2264, 0.5873, 0.7112], ["Sr", "2i", 0.2392, 0.0813, 0.2018], ["Sr", "2i", 0.4258, 0.2404, 0.4621], ["Sr", "2i", 0.4277, 0.7502, 0.963], ["Mn", "1a", 0, 0, 0], ["Mn", "1g", 0, 0.5, 0.5], ["Mn", "2i", 0.3355, 0.6653, 0.3341], ["Mn", "2i", 0.3307, 0.1685, 0.8328], ["O", "1d", 0.5, 0, 0], ["O", "2i", 0.1021, 0.8174, 0.8707], ["O", "2i", 0.1047, 0.3162, 0.3711], ["O", "2i", 0.1545, 0.3302, 0.6714], ["O", "2i", 0.1618, 0.8367, 0.1629], ["O", "2i", 0.1702, 0.0802, 0.9176], ["O", "2i", 0.1808, 0.5688, 0.4302], ["O", "2i", 0.2284, 0.3476, 0.9645], ["O", "2i", 0.2442, 0.8332, 0.4746], ["O", "2i", 0.4358, 0.9874, 0.7039], ["O", "2i", 0.45, 0.4735, 0.2172], ["O", "2i", 0.4873, 0.2607, 0.7406]], "relaxed_in": "r²SCAN+U (U = 1.7 eV on Mn)", "starting_structure": "a calculated one from the Materials Project"}, "values": {"gap_slope_with_pressure_meV_per_GPa": 21.8, "gap_slope_with_log_volume_eV": -2.74, "least_direct_gap_slope_with_log_volume_eV": null, "log_moment_slope_with_log_volume": 0.35, "hydrostatic_bulk_modulus_GPa": 126}, "ground_state": {"method": "r²SCAN+U", "program": "dft", "energy_above_hull_meV_per_atom": 6, "band_gap_eV": 0.83, "magnetic_order": "ferrimagnetic", "kind_of_order_is_decided_in_this_method": false}, "notes_on_the_results": {"notes": ["With 2% less and more volume (steps of 0.02 in ln V), and the shape and atoms relaxed, in the same magnetic order, the pressure changes by +2.64 and −2.39 GPa, which is a bulk modulus of 126 GPa. Each 1% of volume changes a by 0.32%, b by 0.32% and c by 0.34%, and the angles too.", "The r²SCAN+U gap changes by +56 meV when squeezed and by −53 meV when stretched, so dE/d ln V is −2.74 eV and dE/dP is 21.8 meV per GPa.", "The least direct gap is given no slope, since the cell folds the bands of a smaller one.", "The integral of the spin density's size, which is 0.52 μB per atom, changes by −0.70% when squeezed and by +0.71% when stretched, so d ln m/d ln V is 0.35. The net moment doesn't change.", "The remaining notes are on the crystal's structure and ground state.", "The magnetic order is undecided, since the runs disagree on how the lowest states rank."]}, "run_times": {"this_property": ["r²SCAN+U relaxation in a fixed cell, 9 runs (41 atoms, 100 k-points, spin-polarised): from 5.1 min to 21 min (both of those: 5 steps) on 16 vCPUs, summing to 1.8 h.", "r²SCAN+U single point with band energies, 3 runs (41 atoms, 100 k-points, bands at 55 k-points, spin-polarised): 2.0 to 8.7 min each on 16 vCPUs, summing to 17 min.", "Together these used 33 vCPU-hours."]}}